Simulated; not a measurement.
{"formula": "NaCoTiSe3", "space_group": "P2_1/m", "property": "orbital make-up of the electronic states", "method": {"name": "r²SCAN, with Löwdin's projections of the states", "program": "our DFT code", "known_error": "In our tests on 61 crystals, our DFT code and VASP agreed within 0.05 eV on a centre and 1 point on a share nine times in ten, but another choice of orbitals often changes a share by 10 to 60% of itself, and typically moves a centre by 0.1 eV, or by 0.3 for an early metal's d and 0.7 for a metal's p."}, "notes": ["Our DFT code projects the states on free atoms' orbitals, made orthogonal by Löwdin's method, and our own script averages over energy, so counts and shares are approximate.", "A shell's centre is the mean energy of the middle 80% of its filled states, over all its element's atoms, and its marks are the means around their 10% and 90% points. Its count includes its share of the bonds, so a formally empty shell has one too.", "Energies are from the valence-band top, and states are counted down to −12 eV, or −17 for Ti 3d and Se 4p. A shell may have gaps between its marks, so its centre is a mean and needn't be a level. Weight in a distant band can pull a mark far out, and the centre too.", "The shares of the highest filled and the lowest empty state are means over any states that are degenerate with them. Those within 0.3 eV can differ, since a flatter band nearby can outweigh that state.", "The rest of the states lies in shells that aren't named, such as most elements' outer s, or in no orbital, as between the atoms. Most metals' empty p shells aren't projected on, so their neighbours' counts and shares take in part of that weight.", "These states are calculated without spin–orbit coupling, which would split Se 4p.", "The remaining notes are on the crystal's structure and ground state.", "r²SCAN's large moments can open a gap in a chalcogenide or pnictide of Fe, Co or Ni that is really a metal, as FeSe is, though a real gap may also be over twice as wide.", "r²SCAN can choose the wrong magnetic order, or give one to a crystal that really has none.", "r²SCAN puts the magnetic metals Cr, Fe and Co too low in energy beside many of their compounds, so this crystal's energy above the hull may be too high."], "caution": "The crystal's structure or ground state is in some doubt; see the notes after the results.", "values": {"filled_shells": {"Co 3d": {"electrons_per_atom": 7.7, "centre_eV": -2.42, "lower_mark_eV": -4.5, "upper_mark_eV": -0.7}, "Ti 3d": {"electrons_per_atom": 2.7, "centre_eV": -2.68, "lower_mark_eV": null, "upper_mark_eV": -0.7}, "Se 4p": {"electrons_per_atom": 4.7, "centre_eV": -3.31, "lower_mark_eV": -5.2, "upper_mark_eV": -1.2}}, "shares_within_0.3_eV_of_the_valence_band_top_percent": {"Co 3d": 42, "Se 4p": 33, "Ti 3d": 21, "the rest": 4}, "shares_within_0.3_eV_of_the_conduction_band_bottom_percent": {"Ti 3d": 50, "Co 3d": 32, "Se 4p": 10, "the rest": 7}, "shares_of_the_highest_filled_state_percent": {"Se 4p": 46, "Co 3d": 26, "Ti 3d": 24, "the rest": 4}, "shares_of_the_lowest_empty_state_percent": {"Ti 3d": 82, "Se 4p": 6, "Co 3d": 5, "the rest": 7}}, "structure": {"cell": {"a": 7.774, "b": 3.663, "c": 9.35, "beta": 109.39}, "sites": [["Na", "2e", 0.2439, 0.25, 0.2667], ["Co", "2e", 0.0791, 0.25, 0.6023], ["Ti", "2e", 0.694, 0.25, 0.1716], ["Se", "2e", 0.0882, 0.25, 0.8569], ["Se", "2e", 0.5567, 0.25, 0.8676], ["Se", "2e", 0.7476, 0.25, 0.4535]], "relaxed_in": "r²SCAN", "starting_structure": "a calculated one from the Alexandria database"}, "ground_state": {"method": "r²SCAN", "program": "our DFT code", "energy_above_hull_meV_per_atom": 1, "magnetic_order": "antiferromagnetic"}, "notes_on_the_results": {"notes": ["Part of Ti 3d lies far down, among the s bands, which pull its lower mark down to −6.7 eV, so that isn't given as a value.", "The remaining notes are on the crystal's structure and ground state.", "In its magnetic order, a distortion shifts atoms by up to 0.01 Å, which is averaged out in the structure that is given."]}, "run_times": {"this_property": ["Our DFT code, r²SCAN single point with density of states (24 atoms, 4×4×4 k-mesh, 448-point k-mesh for the density of states, spin-polarised): 7.2 min on 16 vCPUs (Intel Xeon)."]}}